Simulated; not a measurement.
{"formula": "Sr2VMoO6", "space_group": "Cmmm", "property": "relaxed structure and formation energy", "method": {"name": "r²SCAN+U (U = 1 eV on V and 2.7 eV on Mo)", "program": "our DFT code", "known_error": "On oxides and halides with a U in our tests, it missed measured formation enthalpies by 0.03 eV per atom and volumes by 1% on average. Its competing phases and elements may have used any of our builds. Put on one zero, their energies agreed within 0.13 meV per atom in nine of ten, but about one magnetic run in fifty ended in another state."}, "notes": ["The hull is built from a list of measured and predicted phases of these elements, in the same method. Most of those were relaxed by a learned potential and then loosely by DFT, which in a few left the potential's cell as it was.", "The energies of the metals with a U, and of O₂, F₂ and Cl₂, each have a shift that is fitted to measured formation enthalpies.", "A label such as V1 counts that element's sites, in the structure's order.", "The formation energy is relative to fcc Sr (ferromagnetic in r²SCAN, unlike the real metal; the moments lower that metal by about 8 meV per Sr atom), V's fitted energy, Mo's fitted energy and O₂'s fitted energy.", "In r²SCAN+U, our DFT code puts Mo₂O₃, of which our lists have no measured sample, 0.2 eV per Mo below a mixture of Mo and MoO₂, with the metal at its fitted energy. VASP, whose U acts on other orbitals, puts it 0.1 eV above. So the energy of a reaction in which trivalent Mo changes its valence is unsure by a few tenths of an eV per Mo, which can bear on the energy above the hull. The U also works against Mo–Mo bonds, and removes the pairs of MoO₂'s measured structure.", "The gap in r²SCAN+U may be too narrow, but a U on Mo or W can also open a gap in a crystal that is really a metal.", "r²SCAN+U can choose the wrong magnetic order, or give one to a crystal that really has none.", "A U can give moments to a compound with one d electron that really has none, as it does the metal SrVO₃, and VO₂, whose ions really pair.", "With a U, an order of the d orbitals can distort a crystal far more than it really does."], "caution": "Some of these results are doubtful; see the notes after them.", "structure": {"cell": {"a": 7.825, "b": 7.863, "c": 7.92}, "sites": [["Sr", "8m", 0.25, 0.25, 0.2505], ["V", "2a", 0, 0, 0], ["V", "2d", 0, 0, 0.5], ["Mo", "2b", 0.5, 0, 0], ["Mo", "2c", 0.5, 0, 0.5], ["O", "4g", 0.2371, 0, 0], ["O", "4h", 0.2475, 0, 0.5], ["O", "4i", 0, 0.2484, 0], ["O", "4j", 0, 0.2484, 0.5], ["O", "4k", 0, 0, 0.2566], ["O", "4l", 0, 0.5, 0.2461]], "relaxed_in": "r²SCAN+U (U = 1 eV on V and 2.7 eV on Mo)", "before_relaxation": {"source": "a calculated one from the Materials Project", "space_group": "P4/mmm", "cell": {"a": 5.66, "c": 8.007}, "sites": [["Sr", "4i", 0, 0.5, 0.2498], ["V", "1a", 0, 0, 0], ["V", "1b", 0, 0, 0.5], ["Mo", "1c", 0.5, 0.5, 0], ["Mo", "1d", 0.5, 0.5, 0.5], ["O", "2g", 0, 0, 0.2395], ["O", "2h", 0.5, 0.5, 0.2583], ["O", "4j", 0.2394, 0.2394, 0], ["O", "4k", 0.2485, 0.2485, 0.5]]}}, "values": {"formation_energy_eV_per_atom": -2.791, "energy_above_hull_meV_per_atom": 16, "band_gap_eV": 0.36, "gap_is_direct": false, "least_direct_gap_eV": 0.73, "density_g_per_cm3": 5.7, "volume_Å3_per_atom": 12.18, "magnetic_order": "ferrimagnetic", "kind_of_order_is_decided_in_this_method": false, "net_moment_μB_per_formula_unit": 0.0, "dimensions_of_bonding": 3, "is_polar": false, "nearest_neighbours_Å": {"V–O": 1.86, "Mo–O": 1.95, "Sr–O": 2.77}, "neighbours": {"Sr": "12 O (4 at 2.77, 2 at 2.78 and 6 at 2.79 Å) [SrO₁₂ cuboctahedron]", "V1 and V2": "6 O at 1.86 to 2.03 Å [VO₆ octahedron]", "Mo1 and Mo2": "6 O at 1.95 to 2.06 Å [MoO₆ octahedron]", "O1, O2, O3 and O4": "1 V at 1.86 to 1.95 Å, 1 Mo at 1.98 to 2.06 Å (V–O–Mo 180°) and 4 Sr at 2.78 to 2.79 Å", "O5": "2 V at 1.93 and 2.03 Å (180° apart) and 4 Sr at 2.77 Å", "O6": "2 Mo at 1.95 and 2.01 Å (180° apart) and 4 Sr at 2.77 Å"}, "shortest_distances_of_other_pairs_Å": {"Sr–V": 3.41, "Sr–Mo": 3.41, "Sr–Sr": 3.91, "V–Mo": 3.91, "V–V": 3.96, "Mo–Mo": 3.96}, "lowest_mixture_of_other_formulas": [{"formula": "Sr3V2O8", "space_group": "R-3m", "share_of_atoms": 0.65, "formation_energy_eV_per_atom": -3.057, "structure_is_from": "the Materials Project"}, {"formula": "SrMoO3", "space_group": "P-1", "share_of_atoms": 0.25, "formation_energy_eV_per_atom": -2.637, "structure_is_from": "the Materials Project"}, {"formula": "Mo2O3", "space_group": "R-3c", "share_of_atoms": 0.083, "formation_energy_eV_per_atom": -1.926, "structure_is_from": "OQMD"}, {"formula": "Mo", "share_of_atoms": 0.017}], "energy_above_that_mixture_meV_per_atom": 16}, "notes_on_the_results": {"notes": ["DFT reaches this structure both by itself and after a learned potential has taken the relaxation's first steps. No distortion of lower symmetry was looked for, except any that an order of spins or orbitals brings, so the crystal may be unstable against one.", "The crystal's structure is within 0.1 Å of space group P4/mmm.", "The crystal's relaxation began in space group P4/mmm with 20 atoms in the primitive cell, and didn't keep that symmetry.", "Through its 12 O, Sr shares faces with 6 Sr, 4 V and 4 Mo, and corners with 12 Sr. Through its 6 O, each V shares faces with 8 Sr, and corners with 2 V (V–O–V 180°) and 4 Mo. Through its 6 O, each Mo shares faces with 8 Sr, and corners with 4 V and 2 Mo (Mo–O–Mo 180°).", "Another structure of this formula, one built by analogy with a form of Sr₂MnMoO₆, in space group I4/m, lies 8 meV per atom below the crystal. That structure has a formation energy of −2.799 eV per atom and 12.2 Å³ per atom, and is listed with 10 atoms in its primitive cell. On its own mesh of k-points, that structure's gap is 0.7 eV in r²SCAN+U (a full calculation may find another magnetic order, and a gap that differs by about 1 eV).", "The lowest calculated mixture of competing phases rests on the fitted energy of Mo, with which that metal's compounds are usually off by 0.1 eV for each of its atoms, and seldom by over 0.3. Alloys and other metal-rich compounds of Mo are left out in r²SCAN+U, and one of them might lower the mixture.", "The magnetic order is undecided, since the states that were compared may fill their orbitals differently.", "Occupations of the d shells' natural orbitals, out of 1 for each spin, with U = 2.7 eV on Mo and 1 eV on V: V2, majority 0.94, 0.33 × 2, 0.32, 0.27 and minority 0.29, 0.27, 0.19 × 2, 0.12; V1, majority 0.95, 0.34, 0.33 × 2, 0.27 and minority 0.30, 0.26, 0.19, 0.17, 0.13; Mo2, majority 0.91, 0.90, 0.39, 0.37, 0.33 and minority 0.34, 0.32, 0.24 × 2, 0.21; Mo1, majority 0.93, 0.90, 0.37, 0.35, 0.33 and minority 0.34, 0.31, 0.29, 0.24, 0.20.", "The electrons with a U may settle in several states, and this is the lowest that a search found in this cell. The orbitals with a U have less symmetry than the starting structure, and the atoms were free to follow.", "The band gap is indirect, from the zone-boundary point k = (0, 1, 0) to the zone-boundary point k = (0.5, 0.5, 0). Both edges of the gap belong to the spin of the negative moments. The least direct gap within one spin lies at a point near k = (0.8, 0, 0.5). Here k is in the reciprocal axes of the conventional cell."]}, "run_times": {"relaxation_and_ground_state": ["The learned potential PET-OMat, first guess at the structure, which DFT may not use (20 atoms): 14 s on 4 vCPUs (AMD EPYC).", "Our DFT code, r²SCAN+U single point, 25 runs (20 atoms): from 11 s (64 k-points, light settings) to 48 s (64 k-points, spin-polarised, light settings) on 4 vCPUs (AMD EPYC), summing to 10 min.", "Our DFT code, r²SCAN+U single point, 26 runs (spin-polarised): from 9 s (20 atoms, 150 k-points) to 61 s (40 atoms, 32 k-points, light settings) on 16 vCPUs (AMD EPYC), summing to 12 min.", "Our DFT code, r²SCAN+U search for the lowest filling of the orbitals, 4 runs (spin-polarised, light settings): from 48 s (40 atoms, 8 k-points) to 7.8 min (20 atoms, 18 k-points) on 4 vCPUs (AMD EPYC), summing to 22 min.", "Our DFT code, r²SCAN+U relaxation, 10 runs (spin-polarised): from 15 s (20 atoms, 150 k-points, 3 steps) to 1.9 min (40 atoms, 36 k-points, 15 steps) on 16 vCPUs (AMD EPYC), summing to 8.1 min.", "Our DFT code, r²SCAN+U single point, 4 runs (20 atoms, spin-polarised): from 31 s to 2.6 min (both of those: 64 k-points, light settings) on 4 vCPUs (AMD EPYC), summing to 5.2 min.", "Our DFT code, r²SCAN+U single point, 4 runs (40 atoms, 32 k-points, spin-polarised, light settings): 27 s to 6.0 min each on 16 vCPUs (AMD EPYC), summing to 7.7 min.", "Our DFT code, r²SCAN+U single point with band energies, 2 runs (20 atoms, 150 k-points, spin-polarised): 19 s (bands at 111 k-points) and 23 s (bands at 29 k-points) on 16 vCPUs (AMD EPYC).", "Together these used 10 vCPU-hours."]}}